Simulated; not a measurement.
{"series": "Loss of Et from MEt4 as a radical, in the gas", "what_changes": "the central atom, M", "about": "These values are gathered from the members' own records, and the series may have further members that aren't given here. A pair of members is compared in the methods that have both. The methods disagree on it if two put it in opposite orders, each by more than any stated margin, and it's otherwise too close to tell if one is within that margin. Signs are counted likewise. A percentage is null where the mean size is within the margin. Agreement between methods doesn't show that they're right.", "quantities": [{"quantity": "the reaction's enthalpy at 298 K, in kJ/mol", "methods_and_checks": [{"for": ["TiEt4", "ZrEt4", "HfEt4", "VEt4", "TaEt4", "MoEt4"], "about": "Single points, in Gaussian bases, on PBE0-D3(BJ) structures, with shared vibrational and spin–orbit terms. CCSD(T) is in a triple-zeta basis, with MP2's correction to quadruple zeta. A member may never have been made. The check that follows covers only the members that are marked as within it. On 30 measured transition metals' bond enthalpies (nearly all to F, Cl or methyl, and none of them to Zr or Hf), ωB97M-V is off by a mean of 18 kJ/mol (4.8%), and passes the marks that were set beforehand."}, {"for": ["SiEt4", "GeEt4", "SnEt4", "PbEt4"], "about": "Single points, in Gaussian bases, on PBE0-D3(BJ) structures, with shared vibrational and spin–orbit terms. CCSD(T) is in a triple-zeta basis, with MP2's correction to quadruple zeta. A member may never have been made. The check that follows covers only the members that are marked as within it. On 36 measured main-group bond enthalpies (nearly all to H, halogens or alkyls, and none of them to Ga or In), ωB97M-V is off by a mean of 10 kJ/mol (3.1%), and passes the marks that were set beforehand."}], "members": [{"member": "TiEt4", "note": "It's within the check.", "ωB97M-V": 244.9, "PBE0-D3(BJ)": 240.2, "r²SCAN-D4": 241.5, "ωB97M(2)": 255.9, "CCSD(T)": 261.6}, {"member": "ZrEt4", "ωB97M-V": 292.4, "PBE0-D3(BJ)": 277.3, "r²SCAN-D4": 263.4, "ωB97M(2)": 290.7, "CCSD(T)": 292.8}, {"member": "HfEt4", "ωB97M-V": 320.5, "PBE0-D3(BJ)": 302.3, "r²SCAN-D4": 289.6, "ωB97M(2)": 319.5, "CCSD(T)": 317.7}, {"member": "VEt4", "note": "It's within the check.", "ωB97M-V": 185.6, "PBE0-D3(BJ)": 186.3, "r²SCAN-D4": 191.4, "ωB97M(2)": 203.1, "CCSD(T)": 203.1}, {"member": "TaEt4", "note": "It's within the check. The methods disagree on the spin of TaEt3: the triplet is lower in PBE0-D3(BJ) and r²SCAN-D4. Every value is for the singlet.", "ωB97M-V": 281.1, "PBE0-D3(BJ)": 277.9, "r²SCAN-D4": 262.9, "ωB97M(2)": 272.3, "CCSD(T)": 265.8}, {"member": "MoEt4", "note": "It's within the check.", "ωB97M-V": 244.4, "PBE0-D3(BJ)": 238.7, "r²SCAN-D4": 233.8, "ωB97M(2)": 250.2, "CCSD(T)": 248.6}, {"member": "SiEt4", "note": "It's within the check.", "ωB97M-V": 376.9, "PBE0-D3(BJ)": 350.9, "r²SCAN-D4": 333.7, "ωB97M(2)": 374.9, "CCSD(T)": 368.1}, {"member": "GeEt4", "note": "It's within the check.", "ωB97M-V": 319.7, "PBE0-D3(BJ)": 307.9, "r²SCAN-D4": 289.8, "ωB97M(2)": 327.3, "CCSD(T)": 325.2}, {"member": "SnEt4", "note": "It's within the check.", "ωB97M-V": 271.3, "PBE0-D3(BJ)": 259.3, "r²SCAN-D4": 238.4, "ωB97M(2)": 277.1, "CCSD(T)": 274.8}, {"member": "PbEt4", "note": "It's within the check.", "ωB97M-V": 217.3, "PBE0-D3(BJ)": 204.7, "r²SCAN-D4": 181.3, "ωB97M(2)": 223.9, "CCSD(T)": 220.1}], "agreement": {"margin": 4.0, "all methods": {"on_each_member's_sign": {"agree": 10, "disagree": 0}, "on_each_pair's_order": {"agree": 39, "disagree": 2, "too_close_to_tell": 4}}, "PBE0-D3(BJ) against ωB97M-V": {"on_each_member's_sign": {"agree": 10, "disagree": 0}, "on_each_pair's_order": {"agree": 42, "disagree": 0, "too_close_to_tell": 3}, "mean_difference": -10.9, "mean_absolute_difference_as_percent_of_the_mean_size": 4.0, "mean_absolute_difference_in_changes_between_members_as_percent_of_their_mean_size": 14.1}, "r²SCAN-D4 against ωB97M-V": {"on_each_member's_sign": {"agree": 10, "disagree": 0}, "on_each_pair's_order": {"agree": 40, "disagree": 1, "too_close_to_tell": 4}, "mean_difference": -22.8, "mean_absolute_difference_as_percent_of_the_mean_size": 8.7, "mean_absolute_difference_in_changes_between_members_as_percent_of_their_mean_size": 27.6}, "ωB97M(2) against ωB97M-V": {"on_each_member's_sign": {"agree": 10, "disagree": 0}, "on_each_pair's_order": {"agree": 42, "disagree": 1, "too_close_to_tell": 2}, "mean_difference": 4.08, "mean_absolute_difference_as_percent_of_the_mean_size": 2.5, "mean_absolute_difference_in_changes_between_members_as_percent_of_their_mean_size": 13.4}, "CCSD(T) against ωB97M-V": {"on_each_member's_sign": {"agree": 10, "disagree": 0}, "on_each_pair's_order": {"agree": 42, "disagree": 1, "too_close_to_tell": 2}, "mean_difference": 2.37, "mean_absolute_difference_as_percent_of_the_mean_size": 2.8, "mean_absolute_difference_in_changes_between_members_as_percent_of_their_mean_size": 17.7}}}, {"quantity": "the length of the bond that breaks, in Å", "methods_and_checks": ["Relaxed in PBE0-D3(BJ), in the DFT code. On 33 measured gas-phase bond lengths, PBE0-D3(BJ) is off by a mean of 0.009 Å (0.5%), and passes the marks that were set beforehand."], "members": [{"member": "TiEt4", "PBE0-D3(BJ)": 2.074}, {"member": "ZrEt4", "PBE0-D3(BJ)": 2.226}, {"member": "HfEt4", "PBE0-D3(BJ)": 2.208}, {"member": "VEt4", "PBE0-D3(BJ)": 2.013}, {"member": "TaEt4", "PBE0-D3(BJ)": 2.138}, {"member": "MoEt4", "PBE0-D3(BJ)": 2.097}, {"member": "SiEt4", "PBE0-D3(BJ)": 1.884}, {"member": "GeEt4", "PBE0-D3(BJ)": 1.963}, {"member": "SnEt4", "PBE0-D3(BJ)": 2.162}, {"member": "PbEt4", "PBE0-D3(BJ)": 2.246}]}]}